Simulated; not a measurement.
{"formula": "BN", "space_group": "P6_3/mmc", "property": "point defect", "of": {"defect": "Si on N's site"}, "method": {"name": "r²SCAN+rVV10 supercell at one k-point, searched from several starting structures in PBEsol, corrected for its size, and set against HSE06's band edges, with the energies of the states that are stable or nearly so from a larger supercell of 200 atoms", "program": "VASP 6.6.1, with our DFT code for the band edges and the permittivity, and pydefect 0.10.1 for the correction", "known_error": "Twenty-four acceptors' levels were 0.26 eV from measured ones on average, and mostly too deep, and localised holes were up to 0.8 eV too deep; formation energies were 0.5 eV off for Schottky and Frenkel pairs, nearly all in halides, and a like calculation of neutral oxygen vacancies was 0.8 eV off; those tests had no larger supercell, with which 21 acceptors' error fell from 0.22 to 0.16 eV."}, "notes": ["Charges from +3 to −1 were calculated, in a supercell of 96 atoms whose images lie 9.9 Å apart. There, at one mean-value k-point, away from Γ, VASP relaxed 13 defect structures with PBEsol, and then, with r²SCAN+rVV10, the best at each charge that the defect held. A relaxation stops, often at its first step in the second functional, once it is predicted to gain under 4 meV more in the first or 8 meV in the second, and that gain is counted. One that runs out of steps may have up to 50 meV left. The size correction (after Kumagai and Oba) uses a static permittivity of 3.2 to 6.3 by axis.", "N₂ is taken as no richer than at 1000 K and 1 bar, and all else is at 0 K.", "The remaining notes are on the crystal's structure and ground state.", "The gap in r²SCAN+rVV10 is typically 20 to 30% too narrow, by our tests."], "caution": "Some of these results are doubtful; see the notes after them.", "values": {"host_band_gap_eV": 5.52, "stable_charges": [3, 1, 0, -1], "transition_levels": [{"charges": "+3/+1", "above_valence_band_eV": 0.31, "below_conduction_band_eV": 5.21}, {"charges": "+1/0", "above_valence_band_eV": null, "below_conduction_band_eV": null}, {"charges": "0/-1", "above_valence_band_eV": 3.02, "below_conduction_band_eV": 2.5, "kind": "hole localised at the defect"}], "formation_energy_with_fermi_level_at_valence_band_top_eV": {"+3": 3.44, "+2": 3.98, "+1": 4.05, "0": 6.43, "-1": 9.45}, "formation_energy_with_fermi_level_in_mid_gap_eV": 6.43, "growth_for_these_energies": {"favours_the_defect": "most", "chemical_potentials_from_elements_at_0_K_eV": {"Si": 0.0, "N": -2.76}, "in_equilibrium_with": ["elemental Si", "solid SiB₃ from the Materials Project"]}, "unpaired_electrons": {"+3": 0, "+1": 0, "0": 1, "-1": 0}}, "structure": {"cell": {"a": 2.501, "c": 6.526}, "sites": [["B", "2c", "1/3", "2/3", 0.25], ["N", "2d", "1/3", "2/3", 0.75]], "relaxed_in": "r²SCAN+rVV10", "starting_structure": "a measured one from the Crystallography Open Database"}, "ground_state": {"method": "r²SCAN+rVV10", "program": "our DFT code", "energy_above_hull_meV_per_atom": 0, "magnetic_order": "none"}, "notes_on_the_results": {"notes": ["Aligned by the mean electrostatic potential, HSE06's valence-band top lies 0.54 eV below r²SCAN+rVV10's, and its conduction-band bottom 0.23 eV above r²SCAN+rVV10's, whose gap is 4.76 eV with the supercell's settings. Unless it is said below, a deep level stays put while those edges move, so its depth changes by that edge's shift.", "With r²SCAN+rVV10, VASP also relaxed the states that are stable or nearly so in a larger supercell, of 200 atoms whose images lie 12.5 Å apart, and corrected them likewise. That changed their energies by −0.38 eV at +3, −0.19 eV at +2, −0.27 eV at +1, −0.09 eV at 0, −0.08 eV at 0 with the hole trapped and −0.16 eV at −1. The results include those changes, while the structures, the relaxation that follows a capture and any other state's energy are the first cell's. Counting from the valence-band top, the first cell alone gave (+3/+1) at 0.25 eV; (+1/0) unsettled at 2.18 eV; (0/−1) at 3.10 eV.", "The level (+3/+1) takes more than one electron at once (negative U), and there the charge +2 lies 0.23 eV higher. The level (+1/0) isn't settled, since if the localised hole comes out too deep, it comes out too near the valence band. The crossing (+1/−1) doesn't depend on that, and lies 2.70 eV above the valence-band top. At the level (0/−1) the hole is localised on a single Si (one with 4 B neighbours). Its energy is taken from the orbital that it empties, in the distorted cell with that orbital filled, since r²SCAN would spread it out, and moves with the valence-band top from r²SCAN to HSE06.", "At a charge of −1, it has 4 B at 1.87 to 2.26 Å, where N had 3 B at 1.44 Å, and lies 1.1 Å off the site. At a charge of +1, it has 3 B at 1.91 Å and 1 N at 1.95 Å, where N had 3 B at 1.44 Å, and lies 1.4 Å off the site. At a charge of +3, it has 2 N at 1.89 Å and 3 B at 1.95 to 2.27 Å, where N had 3 B at 1.44 Å, and lies 1.8 Å off the site, and one N atom has moved 0.8 Å towards the defect's site. At a charge of 0 the defect has the localised hole. 37% of its orbital is on one Si, with 20% in all on three B and 12% in all on two N nearby. The Si's 4 bonds to B, of 1.87 to 2.26 Å, lengthen by between 0.01 and 0.20 Å.", "The following capture's numbers are only for information, and aren't settled, since the carrier is loosely trapped, and in GaN such a one's emission came out 0.8 eV too low. At a charge of 0 the defect can capture an electron from the conduction-band bottom, which frees 2.50 eV. The atoms then move, by 1.3 amu^½ Å in mass-weighted distance, and give 0.56 eV to phonons, so the emission peaks at 1.94 eV. Of that relaxation, 0.16 eV is the correction for the cell's size, mostly for the ions' polarisation beyond it. The motion and its forces are only those within the cell. By the forces that set off that motion, the phonons' mean energy is 100 meV, and so the Huang–Rhys factor is 5.6. That makes the band 0.56 eV wide at half its height in the cold, and 0.57 eV at 300 K. The two states' parabolas cross 1.7 eV up, which is the classical barrier to capture without light. Any error in HSE06's gap passes into these energies.", "These numbers aren't settled, and are only for information. Counted from the valence-band top, the runs put the level (+1/0) at 2.37 eV.", "The size correction reaches 3.2 eV in the first supercell, so the energy at a charge of +3 is less sure. The level (+3/+1) lies inside r²SCAN's own valence band, and would leave the gap if it moved with that edge to HSE06's. In GaN, two holes that spread as far over their neighbours as this one still came out about 0.2 eV too deep in the larger supercell. Only the nearest neighbours are listed, so longer bonds may be left out. HSE06 often makes so wide a gap too narrow, by a few tenths of an eV or, in the widest, by over 2 eV, so levels may lie further from one edge or both than is given, and one just inside the true gap may be missed. The edges' error also passes into the formation energies of charged states, and of those with a shallow or localised carrier."]}, "run_times": {"this_property": ["Our DFT code, r²SCAN single point, 2 runs (4 atoms): 3 s (324 k-points) and 7 s (1,350 k-points) on 4 vCPUs.", "Our DFT code, r²SCAN single point with band energies, 4 runs (4 atoms): from 2 s (720 k-points, bands at 4 k-points) to 4 s (324 k-points, bands at 140 k-points) on 4 vCPUs, summing to 12 s.", "Our DFT code, HSE06 single point with band energies (4 atoms, 192 k-points, bands at 6 k-points): 12 s on 16 vCPUs (AMD EPYC).", "Our DFT code, r²SCAN DFPT Γ-point phonons, permittivity and Born charges with their ground state (4 atoms, 324 k-points, 324-point k-mesh for the density and further k-points of its own for the field's response): 8 s on 4 vCPUs (Intel Xeon 6975P-C).", "pydefect, finite-size charge corrections, 23 runs: 2 to 4 s each on 4 vCPUs (AMD EPYC), summing to 56 s.", "Its runs, timed or not, include those on the perfect crystal, and any on an element, but not those behind its hull of competing phases."]}}